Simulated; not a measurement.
{"formula": "InRuF6", "space_group": "C2/m", "property": "Bader charges", "method": {"name": "r²SCAN+rVV10, with Bader's analysis of the density", "program": "our DFT code", "known_error": "In our tests on over 100 crystals, our DFT code's and VASP's mean charges of an element differed by 0.01 e in the median, and by about 0.3 e at most, in perchlorates, where our DFT code's match a calculation with all the electrons."}, "notes": ["A Bader charge is not an oxidation state: in a salt it's usually smaller, and in an alloy it also counts how the atoms share the space.", "Our own script averages the atoms' charges, and gives any maximum of the density on a bond between two like atoms of a non-metal or metalloid to those atoms.", "The remaining notes are on the crystal's structure and ground state.", "Without a U, the gap in r²SCAN+rVV10 of a compound with moments on an open d shell can be several times too narrow.", "r²SCAN+rVV10 can choose the wrong magnetic order, or give one to a crystal that really has none."], "caution": "The crystal's structure or ground state is in some doubt; see the notes after the results.", "values": {"mean_charges_e": {"In": 2.21, "Ru": 1.85, "F": -0.68}, "mean_basin_volumes_Å3": {"In": 11.4, "Ru": 12.3, "F": 13.5}}, "structure": {"cell": {"a": 5.159, "b": 8.061, "c": 5.157, "beta": 102.66}, "sites": [["In", "2a", 0, 0, 0], ["Ru", "2d", 0, 0.5, 0.5], ["F", "4i", 0.23, 0, 0.717], ["F", "8j", 0.2264, 0.3424, 0.7562]], "relaxed_in": "r²SCAN+rVV10", "starting_structure": "a calculated one from the Alexandria database"}, "ground_state": {"method": "r²SCAN+rVV10", "program": "our DFT code", "energy_above_hull_meV_per_atom": 75, "magnetic_order": "antiferromagnetic"}, "notes_on_the_results": {"notes": ["The remaining notes are on the crystal's structure and ground state.", "The ground state leaves out spin–orbit coupling, which is strong on Ru, and can change or remove the moments, and with them the order and any gap."]}, "run_times": {"this_property": ["Our DFT code, r²SCAN+rVV10 single point with Bader charges (16 atoms, 224 k-points, spin-polarised): 25 s on 16 vCPUs (AMD EPYC)."]}}